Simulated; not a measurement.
{"formula": "Ag3In2SbSe6", "space_group": "P-3m1", "property": "optical response and colour of a metal", "method": {"name": "r²SCAN", "program": "dft", "known_error": "In our tests on 21 metals, its reflectance near 633 nm missed the measured one by 4 percentage points in the median, but by 19 to 28 in copper, TiN and AuAl₂, and in an earlier test by 38 in VN."}, "notes": ["The spectrum is that of independent particles, without local fields or spin–orbit coupling. The free electrons' damping isn't calculated, but taken as 0.1 eV. The transitions between bands are smeared by 0.1 eV, and their lifetimes, which would smooth peaks and dips, are left out.", "A reflectance is a flat surface's at normal incidence, and the colour is that of its mirror reflection in daylight. They and ε are means over polarisations. The film is free-standing and has that mean ε, and the sunlight is AM1.5G. The sphere is far smaller than the wavelength, and a value for a range is a mean over photon energy. The dip is the lowest clear local minimum from 390 to 750 nm, and its place is only rough.", "r²SCAN puts the filled d bands of Ag too high, so any transitions from them begin too low, in a true metal by some tenths of an eV.", "The lowest plasmon is taken as the first energy at which ε₁ rises through zero with an ε₂ under 2, or under 5 if that zero is sharp. The strongest peak of energy loss can lie far higher. Over 8 eV ε₁ often grazes zero, so the plasmon can be many eV wide, and another zero could have counted. Its energy hasn't been tested against measurement."], "structure": {"cell": {"a": 3.997, "c": 19.867}, "sites": [["Ag", "1a", 0, 0, 0], ["Ag", "2d", "1/3", "2/3", 0.3287], ["In", "2d", "1/3", "2/3", 0.8349], ["Sb", "1b", 0, 0, 0.5], ["Se", "2c", 0, 0, 0.2462], ["Se", "2d", "1/3", "2/3", 0.0863], ["Se", "2d", "1/3", "2/3", 0.5862]], "relaxed_in": "r²SCAN", "starting_structure": "a calculated one from the Alexandria database"}, "values": {"unscreened_plasma_energy_of_free_electrons_eV": 1.73, "least_unscreened_plasma_energy_over_polarisations_eV": 0.86, "polarisation_of_plasmon_and_onset": "across c", "lowest_plasmon_eV": 15.19, "interband_onset_eV": 0.38, "reflectance_percent": {"450 nm": 50, "550 nm": 42, "633 nm": 41, "650 nm": 42}, "permittivity_at_633_nm": {"ε1": 12, "ε2": 12}, "dip_in_reflectance": {"wavelength_nm": 600, "reflectance_percent": 39}, "interband_ε2": {"0.5 eV": 3.8, "0.75 eV": 1.8, "1 eV": 2.0, "1.25 eV": 5.8, "1.5 eV": 12, "2 eV": 11, "3 eV": 25, "5 eV": 8.0}, "colour_CIELAB": {"L*": 71, "a*": 0, "b*": -8, "C*": 8}, "sunlight_absorbed_by_an_opaque_piece_percent": 57, "daylight_through_a_10_nm_film_percent": 30, "width_of_hyperbolic_range_eV": 0.08, "absorption_of_a_small_sphere_in_water_um2_per_um3": {"400 to 700 nm": 7.3, "700 to 1350 nm": 1.9}, "mean_interband_ε2_from_800_to_2500_nm": 4.3}, "ground_state": {"method": "r²SCAN", "program": "dft", "energy_above_hull_meV_per_atom": 49, "magnetic_order": "none"}, "notes_on_the_results": {"notes": ["The free electrons' plasma energy is 1.73 eV (2.0 across c and 0.9 along c). The plasmon is given for light polarised across c, where the crystal conducts best. That polarisation's ε₁ first rises through zero at 0.47 eV, but with an ε₂ of 5.0 that is too damped to count as a plasmon. The lowest zero that is sharp, or has little loss, is the plasmon at 15.19 eV. By axis, the lowest plasmons are: none under 8 eV (a zero at 0.47 eV is too damped) across c and 7.60 eV (a zero at 0.15 eV is too damped) along c.", "Up to 8 eV, the mean ε₂ of the transitions between bands has local peaks of 5.2 at 0.4 eV, 17 at 1.7 eV and 25 at 3.0 eV. For light polarised across c, the ε₂ of the transitions between bands first reaches 1 at 0.38 eV. A clear window, in which it stays under 1 just above the plasmon, is looked for only where the plasmon lies under 5 eV.", "At 633 nm, depending on the polarisation, it reflects 39% across c and 43% along c, a contrast of 4 points.", "Between 0.5 and 5 eV, a small sphere of it in water absorbs with its most prominent peak at 1.96 eV, where its cross-section for each volume is 6.6 μm² per μm³ and ε is 12 + 11i for the polarisation that absorbs most. By 5 eV that cross-section has risen further, to 66. The sphere's plasmon needs ε₁ near −3.5 and a small ε₂.", "From 0.3 eV, the lowest energy that is looked at, to 0.38 eV the crystal is hyperbolic: ε₁ is negative for one polarisation and positive for another, and in both larger in size than ε₂. The loss matters least at 0.30 eV, where ε is −23 + 14i across c and 21 + 8.5i along c. Its upper end is set by the negative ε₁, and just beyond it ε is −7.3 + 7.6i across c."]}, "run_times": {"this_property": ["r²SCAN single point with independent-particle optics (12 atoms, 288 k-points, 176 bands, k·p interpolation between the k-points): 1.9 min on 4 vCPUs (Intel Xeon)."]}}